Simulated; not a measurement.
{"formula": "NiPd5Se8", "space_group": "F-43m", "property": "band gap", "method": {"name": "HSE06, without phonons or spin–orbit coupling", "program": "dft", "known_error": "In our tests HSE06 closed several narrow gaps, of up to 0.3 eV, and an optical one of 0.75 eV. A zero can also be false where the real crystal has a lower symmetry."}, "notes": ["The calculation keeps the crystal's symmetry, so it could miss a gap that needs orbitals or charges to order, or atoms to pair."], "structure": {"cell": {"a": 10.437}, "sites": [["Ni", "4a", 0, 0, 0], ["Pd", "4c", 0.25, 0.25, 0.25], ["Pd", "16e", 0.6254, 0.6254, 0.6254], ["Se", "16e", 0.3848, 0.3848, 0.3848], ["Se", "16e", 0.8706, 0.8706, 0.8706]], "relaxed_in": "r²SCAN", "starting_structure": "a calculated one from the Alexandria database"}, "values": {"band_gap_eV": 0.0}, "ground_state": {"method": "r²SCAN", "program": "dft", "energy_above_hull_meV_per_atom": 44, "band_gap_eV": 0.0, "magnetic_order": "none"}, "run_times": {"this_property": ["HSE06 single point with band energies (14 atoms, 4×4×4 k-mesh, bands at 2 k-points): 2.2 min on 16 vCPUs (Intel Xeon).", "HSE06 single point (14 atoms, 4×4×4 k-mesh): 30 s on 16 vCPUs (AMD EPYC).", "Together these used 43 vCPU-minutes."]}}